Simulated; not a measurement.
{"molecule": "nHexNH2", "what": "The cross section and rate for the ionisation of hexylamine by electrons, with its polarisability, in the gas", "formula": "C6H15N", "smiles": "CCCCCCN", "about": "Each species is calculated as one molecule in vacuum, in its lowest form found. Molecules are chosen to fill series, and some have never been made.", "series": ["The ions of the primary amines RNH2, in the gas"], "method": {"structure": "The lowest form found of the neutral, a singlet, from starts that the learned potential OrbMol-v2 proposed. It was relaxed in ωB97X-D3(BJ), in PySCF.", "cross_section": "The binary-encounter-Bethe (BEB) model of Kim and Rudd (Phys. Rev. A 50, 3954), a formula with no fitted constant, on the binding and kinetic energies of Hartree–Fock orbitals from PySCF 2.15.1. Those are in def2-TZVP. The level with the largest share (100%) of the orbital that ωB97X-D3(BJ)'s ion lacks is moved to ωB97M-V's vertical ionisation energy, as is any that lies above that, and the others keep Hartree–Fock's energies, which are often too deep. The rates depend strongly on those levels, so they're rougher than the peak. It's the total over all the ions that a collision gives, but leaves out excitation followed by autoionisation. Orbitals of like energies are listed together.", "on_G₀W₀'s_levels": "The same sum, on ωB97X-D3(BJ)'s orbitals in that basis, with their binding energies from PySCF's G₀W₀ (density-fitted, by analytic continuation), and with no level moved. Each estimates a band of the photoelectron spectrum, without spin–orbit coupling, though beyond about 20 eV a real band often breaks up into satellites. Levels that DFT puts deeper than 40 eV only keep DFT's energies, and are marked so. A level's make-up is Löwdin's, in the free atoms' orbitals.", "dipole_and_polarisability": "ωB97M-V without its VV10 term, in PySCF, with all electrons in x2c-TZVPPall and diffuse functions. The polarisability is the electronic part alone, from the dipole in small static fields."}, "checks_against_measurements": ["On 13 measured peak cross sections of main-group molecules (etchants, CO2 and halides of Si, Ga, Ge and Sn), BEB on Hartree–Fock's levels is off by a mean of 1.54 Å² (20.6%), and it misses the limits that were set beforehand (20% in values, 50% in their differences, and 85% of those with the right sign). Its mean signed error is -9.8%, and its largest is 3.71 Å². Its differences between related molecules are 38% off, and 10 of the 11 that are clearly not zero have the right sign. On those 13, BEB on G₀W₀'s levels is off by 22.7%, and misses the limits too. On 7 more (alcohols, oxides of nitrogen and C2H2), which are too few to judge, the two are off by 12.5% and 20.6%, or 16.1% and 19.5% with a rough value for SiMe4.", "The rates, and the cross sections away from the peak, aren't checked.", "On 240 measured photoelectron bands up to 20 eV, of 50 small closed-shell molecules with no metal (matched in order), G₀W₀ is off by a mean of 0.24 eV (1.6%) and at most 1.0 eV, which passes the limit of 3% that was set beforehand. On 58 measured first bands of closed shells, many with heavy atoms, G₀W₀ is off by a mean of 0.15 eV (1.3%) and at most 0.5 eV, which passes the limit of 3% that was set beforehand. Radicals' aren't checked.", "On 16 measured polarisabilities (of hydrides, halides, three metallocenes and OsO4), ωB97M-V is off by a mean of 0.31 Å³ (3.6%), which passes the limit of 6% that was set beforehand, as do its trends. Its mean signed error is -2.2%, and its largest is 0.93 Å³. Its differences between related molecules are 11% off, and 23 of the 23 that are clearly not zero have the right sign."], "vertical_ionisation_energy_eV": {"ωB97M-V": 9.36, "PBE0-D3(BJ)": 9.13, "r²SCAN-D4": 8.85, "B2GP-PLYP-D3(BJ)": 9.36, "CCSD(T)": 9.45}, "Hartree–Fock_orbitals_[binding_eV,kinetic_eV,electrons]": [[10.5, 42.4, 2, "moved to the ionisation energy"], [12.1, 40.2, 2], [12.4, 27.6, 2], [12.6, 30.5, 4], [13.2, 32.2, 2], [13.6, 29.8, 2], [14.1, 32.0, 2], [14.7, 34.9, 2], [15.1, 28.6, 2], [15.8, 28.0, 2], [16.2, 29.9, 2], [16.9, 28.7, 2], [17.5, 27.8, 2], [18.0, 27.1, 2], [21.3, 30.3, 2], [21.6, 34.8, 2], [23.2, 38.1, 2], [25.6, 37.7, 2], [27.8, 36.5, 2], [29.4, 35.0, 2], [31.9, 46.1, 2], [305.3, 435.9, 12], [422.7, 601.9, 2]], "BEB_cross_section_Å²": {"10 eV": 0.0811, "12 eV": 0.348, "15 eV": 1.8, "20 eV": 5.69, "30 eV": 11.8, "50 eV": 17.1, "70 eV": 18.3, "100 eV": 17.9, "200 eV": 14.3, "500 eV": 8.38, "1000 eV": 5.08}, "its_peak": {"eV": 76, "Å²": 18.4}, "BEB_rate_coefficient_for_Maxwellian_electrons_m³_per_s": {"kT = 2 eV": {"value": 3e-16, "with_the_methods'_highest_and_lowest_ionisation_energies": [2.9e-16, 3.6e-16]}, "kT = 3 eV": {"value": 2.7e-15, "with_the_methods'_highest_and_lowest_ionisation_energies": [2.7e-15, 3e-15]}, "kT = 5 eV": {"value": 2e-14, "with_the_methods'_highest_and_lowest_ionisation_energies": [2e-14, 2.1e-14]}, "kT = 10 eV": {"value": 1.2e-13, "with_the_methods'_highest_and_lowest_ionisation_energies": [1.2e-13, 1.2e-13]}}, "on_G₀W₀'s_levels": {"G₀W₀_levels_[binding_eV,kinetic_eV,electrons,make-up]": [[9.6, 43.7, 2, "75% N 2p"], [11.3, 41.0, 2, "85% C 2p"], [11.8, 28.0, 2, "55% H 1s, 44% C 2p"], [11.9, 31.1, 4, "56% C 2p, 41% H 1s"], [12.4, 33.1, 2, "63% C 2p, 32% H 1s"], [12.9, 30.4, 2, "55% C 2p, 39% H 1s"], [13.3, 32.7, 2, "62% C 2p, 29% H 1s"], [13.7, 35.9, 2, "69% C 2p"], [14.2, 29.0, 2, "61% C 2p, 30% H 1s"], [14.8, 28.9, 2, "61% C 2p, 27% H 1s"], [15.2, 30.0, 2, "63% C 2p, 20% H 1s"], [15.7, 29.7, 2, "55% C 2p, 22% H 1s"], [16.4, 28.9, 2, "43% C 2p, 27% H 1s"], [16.8, 26.8, 2, "48% C 2p, 26% H 1s"], [19.3, 31.7, 2, "36% C 2p, 34% H 1s"], [19.5, 34.8, 2, "33% H 1s, 30% C 2s"], [20.7, 39.3, 2, "40% C 2s, 29% H 1s"], [22.6, 38.7, 2, "46% C 2s, 25% H 1s"], [24.3, 37.3, 2, "53% C 2s, 22% H 1s"], [25.5, 35.7, 2, "63% C 2s, 23% H 1s"], [27.8, 46.6, 2, "45% N 2s, 23% H 1s"], [279.4, 435.5, 12, "99% C 1s", "DFT's"], [391.4, 601.4, 2, "100% N 1s", "DFT's"]], "BEB_cross_section_Å²": {"10 eV": 0.0491, "12 eV": 0.387, "15 eV": 2.41, "20 eV": 6.92, "30 eV": 13.7, "50 eV": 19.2, "70 eV": 20.4, "100 eV": 19.8, "200 eV": 15.6, "500 eV": 9.09, "1000 eV": 5.49}, "its_peak": {"eV": 74, "Å²": 20.4}, "BEB_rate_coefficient_for_Maxwellian_electrons_m³_per_s": {"kT = 2 eV": 3.6e-16, "kT = 3 eV": 3.4e-15, "kT = 5 eV": 2.4e-14, "kT = 10 eV": 1.4e-13}, "agreement": "Its first level, at 9.58 eV, is 2% above ωB97M-V's vertical ionisation energy. Its peak is 11% above that on Hartree–Fock's levels, and its rate at kT = 3 eV is 24% above theirs."}, "in_ωB97M-V": {"dipole_moment_D": 1.25, "mean_polarisability_Å³": 13.2}, "atoms_in_ωB97X-D3(BJ)_Å": "C 0.000 0.000 0.000; C 1.409 0.128 -0.576; C 2.503 -0.268 0.417; C 3.917 -0.143 -0.150; C 5.006 -0.546 0.844; C 6.416 -0.417 0.278; N 7.411 -0.848 1.262; H -0.767 0.291 -0.735; H -0.209 -1.037 0.310; H -0.126 0.642 0.888; H 1.582 1.167 -0.909; H 1.499 -0.498 -1.481; H 2.334 -1.309 0.751; H 2.416 0.357 1.325; H 4.085 0.898 -0.482; H 4.001 -0.768 -1.058; H 4.853 -1.587 1.175; H 4.922 0.081 1.751; H 6.512 -1.068 -0.608; H 6.570 0.623 -0.078; H 8.348 -0.789 0.880; H 7.387 -0.244 2.077", "run_times": ["ωB97X-D3(BJ) relaxations of a neutral species, with its vibrations, and its single points in four functionals and with spin–orbit coupling, and its ions at that structure, its Hartree–Fock orbitals and its dipole in small fields, in PySCF (22 atoms): 615 s on 8 vCPUs (AMD EPYC).", "ωB97X-D3(BJ) single points of a neutral and its cation, with the neutral's Hartree–Fock orbitals and G0W0 levels, in PySCF (22 atoms): 70 s on 8 vCPUs (AMD EPYC)."]}